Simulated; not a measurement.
{"formula": "Li2ZrO3", "space_group": "C2/c", "property": "infrared spectrum", "method": {"name": "r²SCAN, from the harmonic vibrations at Γ and the Born charges", "program": "dft", "known_error": "In our tests of r²SCAN on 200 measured infrared and Raman lines of 41 crystals, half of the frequencies were within 1.6% and nine in ten within 7%, soft ones worst, but no intensity was compared with a measurement."}, "notes": ["By symmetry, the optical modes are 6Ag + 9Bg, seen in Raman spectra alone; and 8Au + 10Bu, seen in infrared spectra alone.", "Only a few kinds of bond are examined in naming a mode's motion, so it may also stretch others.", "The lines are at their harmonic, transverse frequencies. Stability away from Γ wasn't calculated. Intensities are areas, averaged over directions and for a mole of the formula as it's written. A relative one has the largest as 100, and is null where symmetry forbids the line. Brackets give the direction of the field that is absorbed. Only the main shares of the kinetic energy are given.", "The remaining notes are on the crystal's structure and ground state.", "The gap in r²SCAN is typically 20 to 30% too narrow, by our tests."], "caution": "Some of these results are doubtful; see the notes after them.", "structure": {"cell": {"a": 5.371, "b": 9.034, "c": 5.397, "beta": 112.03}, "sites": [["Li", "4e", 0, 0.2413, 0.25], ["Li", "4e", 0, 0.925, 0.25], ["Zr", "4e", 0, 0.5913, 0.25], ["O", "4c", 0.25, 0.25, 0], ["O", "8f", 0.2309, 0.4243, 0.5127]], "relaxed_in": "r²SCAN", "starting_structure": "a calculated one from the Materials Project"}, "values": {"infrared_active_lines": 18, "strongest_line_cm-1": 265, "its_intensity_km_per_mol": 871, "total_intensity_km_per_mol": 5772, "highest_polar_longitudinal_frequency_cm-1": 809, "lines": [{"frequency_cm-1": 91, "symmetry": "Bg", "relative_intensity": null, "raman_active": true, "kinetic_energy": "Li 52%, Zr 41%", "motion": "stretches Li–O"}, {"frequency_cm-1": 93, "symmetry": "Bu (⊥ b)", "relative_intensity": 29, "raman_active": false, "kinetic_energy": "Li 87%", "motion": "stretches Li–O"}, {"frequency_cm-1": 165, "symmetry": "Bu (⊥ b)", "relative_intensity": 1, "raman_active": false, "kinetic_energy": "O 73%, Li 24%", "motion": "stretches Li–O"}, {"frequency_cm-1": 191, "symmetry": "Bu (⊥ b)", "relative_intensity": 78, "raman_active": false, "kinetic_energy": "O 62%, Li 33%", "motion": "stretches Li–O"}, {"frequency_cm-1": 203, "symmetry": "Bg", "relative_intensity": null, "raman_active": true, "kinetic_energy": "Li 45%, Zr 43%"}, {"frequency_cm-1": 217, "symmetry": "Ag", "relative_intensity": null, "raman_active": true, "kinetic_energy": "Zr 52%, Li 42%"}, {"frequency_cm-1": 222, "symmetry": "Au (∥ b)", "relative_intensity": 36, "raman_active": false, "kinetic_energy": "O 90%"}, {"frequency_cm-1": 233, "symmetry": "Bg", "relative_intensity": null, "raman_active": true, "kinetic_energy": "Li 42%, Zr 33%, O 25%", "motion": "stretches Li–O"}, {"frequency_cm-1": 243, "symmetry": "Bu (⊥ b)", "relative_intensity": 98, "raman_active": false, "kinetic_energy": "O 66%, Zr 28%"}, {"frequency_cm-1": 249, "symmetry": "Bu (⊥ b)", "relative_intensity": 50, "raman_active": false, "kinetic_energy": "Li 69%, O 31%", "motion": "stretches Li–O"}, {"frequency_cm-1": 265, "symmetry": "Au (∥ b)", "relative_intensity": 100, "raman_active": false, "kinetic_energy": "O 74%, Li 19%", "motion": "stretches Li–O"}, {"frequency_cm-1": 277, "symmetry": "Ag", "relative_intensity": null, "raman_active": true, "kinetic_energy": "Li 49%, Zr 27%, O 24%", "motion": "stretches Li–O"}, {"frequency_cm-1": 284, "symmetry": "Bg", "relative_intensity": null, "raman_active": true, "kinetic_energy": "O 57%, Zr 33%"}, {"frequency_cm-1": 310, "symmetry": "Au (∥ b)", "relative_intensity": 1, "raman_active": false, "kinetic_energy": "Li 66%, Zr 21%"}, {"frequency_cm-1": 325, "symmetry": "Au (∥ b)", "relative_intensity": 3, "raman_active": false, "kinetic_energy": "Li 52%, O 46%", "motion": "stretches Li–O"}, {"frequency_cm-1": 338, "symmetry": "Bu (⊥ b)", "relative_intensity": 21, "raman_active": false, "kinetic_energy": "Li 48%, O 38%", "motion": "stretches Li–O"}, {"frequency_cm-1": 339, "symmetry": "Bg", "relative_intensity": null, "raman_active": true, "kinetic_energy": "Li 87%", "motion": "stretches Li–O"}, {"frequency_cm-1": 372, "symmetry": "Bg", "relative_intensity": null, "raman_active": true, "kinetic_energy": "Li 61%, O 28%", "motion": "stretches Li–O"}, {"frequency_cm-1": 380, "symmetry": "Ag", "relative_intensity": null, "raman_active": true, "kinetic_energy": "O 65%, Li 30%"}, {"frequency_cm-1": 405, "symmetry": "Bu (⊥ b)", "relative_intensity": 59, "raman_active": false, "kinetic_energy": "O 79%, Li 16%", "motion": "stretches Zr–O"}, {"frequency_cm-1": 416, "symmetry": "Ag", "relative_intensity": null, "raman_active": true, "kinetic_energy": "Li 76%", "motion": "stretches Li–O"}, {"frequency_cm-1": 417, "symmetry": "Au (∥ b)", "relative_intensity": 2, "raman_active": false, "kinetic_energy": "O 87%"}, {"frequency_cm-1": 428, "symmetry": "Bu (⊥ b)", "relative_intensity": 7, "raman_active": false, "kinetic_energy": "Li 57%, O 33%"}, {"frequency_cm-1": 460, "symmetry": "Bg", "relative_intensity": null, "raman_active": true, "kinetic_energy": "O 81%, Li 16%", "motion": "stretches Zr–O"}, {"frequency_cm-1": 470, "symmetry": "Ag", "relative_intensity": null, "raman_active": true, "kinetic_energy": "O 100%", "motion": "stretches Zr–O"}, {"frequency_cm-1": 482, "symmetry": "Bu (⊥ b)", "relative_intensity": 34, "raman_active": false, "kinetic_energy": "O 50%, Li 39%", "motion": "stretches Zr–O"}, {"frequency_cm-1": 482, "symmetry": "Bg", "relative_intensity": null, "raman_active": true, "kinetic_energy": "Li 58%, O 29%"}, {"frequency_cm-1": 483, "symmetry": "Au (∥ b)", "relative_intensity": 46, "raman_active": false, "kinetic_energy": "O 67%, Li 30%", "motion": "stretches Zr–O"}, {"frequency_cm-1": 496, "symmetry": "Au (∥ b)", "relative_intensity": 25, "raman_active": false, "kinetic_energy": "O 94%", "motion": "stretches Zr–O"}, {"frequency_cm-1": 566, "symmetry": "Bg", "relative_intensity": null, "raman_active": true, "kinetic_energy": "O 57%, Li 28%, Zr 15%", "motion": "stretches Zr–O"}, {"frequency_cm-1": 571, "symmetry": "Bu (⊥ b)", "relative_intensity": 58, "raman_active": false, "kinetic_energy": "O 97%", "motion": "stretches Zr–O"}, {"frequency_cm-1": 572, "symmetry": "Ag", "relative_intensity": null, "raman_active": true, "kinetic_energy": "O 97%", "motion": "stretches Zr–O"}, {"frequency_cm-1": 735, "symmetry": "Au (∥ b)", "relative_intensity": 14, "raman_active": false, "kinetic_energy": "O 100%", "motion": "stretches Zr–O"}]}, "ground_state": {"method": "r²SCAN", "program": "dft", "energy_above_hull_meV_per_atom": 0, "magnetic_order": "none"}, "notes_on_the_results": {"notes": ["The second strongest line, at 243 cm⁻¹, is 98% as strong as the strongest, so a small error could make them change places.", "The Born charges, as means over directions and each element's atoms, are 1.09 for Li, 5.19 for Zr and −2.46 for O. A line's dipole needn't follow from the mean Born charges, since their principal values run from −4.69 to −1.48 for O."]}, "run_times": {"this_property": ["r²SCAN DFPT Γ-point phonons, permittivity and Born charges with their ground state (12 atoms, 84 k-points, further k-points of its own for the field's response): 11 s on 16 vCPUs (AMD EPYC)."]}}